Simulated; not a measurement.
{"series": "A free film of polar orthorhombic (Pca2₁) ZrO2 with (100) faces, with its lattice free, bare", "what_changes": "the thickness", "about": "These values are gathered from the members' own records, and the series may have further members that aren't given here. A pair of members is compared in the methods that have both. The methods disagree on it if two put it in opposite orders, each by more than any stated margin, and it's otherwise too close to tell if one is within that margin. Signs are counted likewise. A percentage is null where the mean size is within the margin. Agreement between methods doesn't show that they're right.", "quantities": [{"quantity": "the film's energy over the compound's usual crystal, in meV per cation", "methods_and_checks": ["Single points, in VASP unless another code is named, on r²SCAN+rVV10 structures that the learned potential PET-MAD searched, at 0 K with static nuclei. One-shot HSE06 is HSE06's energy and levels on r²SCAN+rVV10's orbitals, without self-consistency. r²SCAN+rVV10's bare surface energies, as means over Wulff shapes, against 17 measured on oxides, nearly all by calorimetry on powders: 28% off on average (our mark is 25%), and 7 are too large in size; the changes between them are 79% off (mark 50%), and 37 of 49 go the right way. This missed our marks. The measurements disagree too: monoclinic ZrO2 has 3.45 J/m² by its heat of solution (Radha et al., 2009), and 1.93 by that of adsorbing water (Drazin and Castro, 2015). r²SCAN+rVV10's shifts of the outer atoms, against 18 from diffraction on TiO2, Al2O3, MgO and ZnO: 64% off on average (our mark is 40%), and 12 are too large in size; 16 of 18 have the right sign. This missed our marks. A search with twice the effort, from another seed, found a lower form, by over 0.02 J/m², in 0 of 40 bare films that keep their phase. The largest gain was 0.00 J/m², or 0% of their mean surface energy. The records give the forms so found, but a film with no such start may have missed as much."], "members": [{"member": "2 layers", "note": "It has left its phase, as it was cut. DFT relaxed no start in that phase.", "r²SCAN+rVV10": 853.4, "r²SCAN": 683.7, "PBEsol": 639.3, "LDA": 830.3, "one-shot HSE06": 569.6, "HSE06": 572.4}, {"member": "4 layers", "note": "It isn't the lowest form, as even at the crystal's own lattice a film that we count as having left this phase lies 0.39 J/m² lower in r²SCAN+rVV10.", "r²SCAN+rVV10": 871.6, "r²SCAN": 786.2, "PBEsol": 744.0, "LDA": 836.1, "one-shot HSE06": 746.8, "HSE06": 746.1}, {"member": "6 layers", "note": "It has left its phase, as it was cut.", "r²SCAN+rVV10": 376.3, "r²SCAN": 314.0, "PBEsol": 294.6, "LDA": 363.6, "one-shot HSE06": 277.0, "HSE06": 277.3}, {"member": "8 layers", "note": "It has left its phase, as it was cut. The levels' k-mesh misses the film's lowest empty level, so its electron affinity and gap aren't given.", "r²SCAN+rVV10": 323.8, "r²SCAN": 287.8, "PBEsol": 274.2, "LDA": 311.8, "one-shot HSE06": 272.9, "HSE06": 272.9}], "agreement": {"margin": 8.0, "all methods": {"on_each_member's_sign": {"agree": 4, "disagree": 0}, "on_each_pair's_order": {"agree": 4, "disagree": 0, "too_close_to_tell": 2}}, "r²SCAN against r²SCAN+rVV10": {"on_each_member's_sign": {"agree": 4, "disagree": 0}, "on_each_pair's_order": {"agree": 6, "disagree": 0}, "mean_difference": -88.3, "mean_absolute_difference_as_percent_of_the_mean_size": 14.6, "mean_absolute_difference_in_changes_between_members_as_percent_of_their_mean_size": 20.0}, "PBEsol against r²SCAN+rVV10": {"on_each_member's_sign": {"agree": 4, "disagree": 0}, "on_each_pair's_order": {"agree": 6, "disagree": 0}, "mean_difference": -118.0, "mean_absolute_difference_as_percent_of_the_mean_size": 19.5, "mean_absolute_difference_in_changes_between_members_as_percent_of_their_mean_size": 25.4}, "LDA against r²SCAN+rVV10": {"on_each_member's_sign": {"agree": 4, "disagree": 0}, "on_each_pair's_order": {"agree": 5, "disagree": 0, "too_close_to_tell": 1}, "mean_difference": -20.8, "mean_absolute_difference_as_percent_of_the_mean_size": 3.4, "mean_absolute_difference_in_changes_between_members_as_percent_of_their_mean_size": 3.8}, "one-shot HSE06 against r²SCAN+rVV10": {"on_each_member's_sign": {"agree": 4, "disagree": 0}, "on_each_pair's_order": {"agree": 5, "disagree": 0, "too_close_to_tell": 1}, "mean_difference": -140.0, "mean_absolute_difference_as_percent_of_the_mean_size": 23.0, "mean_absolute_difference_in_changes_between_members_as_percent_of_their_mean_size": 34.2}, "HSE06 against r²SCAN+rVV10": {"on_each_member's_sign": {"agree": 4, "disagree": 0}, "on_each_pair's_order": {"agree": 5, "disagree": 0, "too_close_to_tell": 1}, "mean_difference": -139.0, "mean_absolute_difference_as_percent_of_the_mean_size": 22.9, "mean_absolute_difference_in_changes_between_members_as_percent_of_their_mean_size": 33.8}}}, {"quantity": "the film's gap, in eV", "methods_and_checks": ["Single points, in VASP unless another code is named, on r²SCAN+rVV10 structures that the learned potential PET-MAD searched, at 0 K with static nuclei. One-shot HSE06 is HSE06's energy and levels on r²SCAN+rVV10's orbitals, without self-consistency. The crystals' ionisation energies in HSE06, one-shot or self-consistent, against 9 from photoemission on oxides and GaN: 7% off on average (our mark is 10%), and 3 are too large in size; the changes between them are 71% off (mark 50%), and 24 of 27 go the right way. This missed our marks. A search with twice the effort, from another seed, found a lower form, by over 0.02 J/m², in 0 of 40 bare films that keep their phase. The largest gain was 0.00 J/m², or 0% of their mean surface energy. The records give the forms so found, but a film with no such start may have missed as much. One-shot gaps are wider than self-consistent ones by 10% in TiO2, 32% in CeO2, and within 5% of them in our other compounds that had both."], "members": [{"member": "2 layers", "note": "It has left its phase, as it was cut. DFT relaxed no start in that phase.", "r²SCAN+rVV10": 5.08, "one-shot HSE06": 6.34, "HSE06": 6.22}, {"member": "4 layers", "note": "It isn't the lowest form, as even at the crystal's own lattice a film that we count as having left this phase lies 0.39 J/m² lower in r²SCAN+rVV10.", "r²SCAN+rVV10": 3.4, "one-shot HSE06": 4.59, "HSE06": 4.45}, {"member": "6 layers", "note": "It has left its phase, as it was cut.", "r²SCAN+rVV10": 4.61, "one-shot HSE06": 5.86, "HSE06": 5.74}, {"member": "8 layers", "note": "It has left its phase, as it was cut. The levels' k-mesh misses the film's lowest empty level, so its electron affinity and gap aren't given."}], "agreement": {"margin": 0.05, "all methods": {"on_each_member's_sign": {"agree": 3, "disagree": 0}, "on_each_pair's_order": {"agree": 3, "disagree": 0}}, "one-shot HSE06 against r²SCAN+rVV10": {"on_each_member's_sign": {"agree": 3, "disagree": 0}, "on_each_pair's_order": {"agree": 3, "disagree": 0}, "mean_difference": 1.23, "mean_absolute_difference_as_percent_of_the_mean_size": 28.3, "mean_absolute_difference_in_changes_between_members_as_percent_of_their_mean_size": 4.2}, "HSE06 against r²SCAN+rVV10": {"on_each_member's_sign": {"agree": 3, "disagree": 0}, "on_each_pair's_order": {"agree": 3, "disagree": 0}, "mean_difference": 1.11, "mean_absolute_difference_as_percent_of_the_mean_size": 25.4, "mean_absolute_difference_in_changes_between_members_as_percent_of_their_mean_size": 5.4}}}, {"quantity": "the mean strain of the free lattice, in per cent", "methods_and_checks": ["Single points, in VASP unless another code is named, on r²SCAN+rVV10 structures that the learned potential PET-MAD searched, at 0 K with static nuclei. One-shot HSE06 is HSE06's energy and levels on r²SCAN+rVV10's orbitals, without self-consistency. It hasn't been checked against measurements. A search with twice the effort, from another seed, found a lower form, by over 0.02 J/m², in 0 of 40 bare films that keep their phase. The largest gain was 0.00 J/m², or 0% of their mean surface energy. The records give the forms so found, but a film with no such start may have missed as much."], "members": [{"member": "2 layers", "note": "It has left its phase, as it was cut. DFT relaxed no start in that phase.", "r²SCAN+rVV10": 0.77}, {"member": "4 layers", "note": "It isn't the lowest form, as even at the crystal's own lattice a film that we count as having left this phase lies 0.39 J/m² lower in r²SCAN+rVV10.", "r²SCAN+rVV10": 0.35}, {"member": "6 layers", "note": "It has left its phase, as it was cut.", "r²SCAN+rVV10": 1.4}, {"member": "8 layers", "note": "It has left its phase, as it was cut. The levels' k-mesh misses the film's lowest empty level, so its electron affinity and gap aren't given.", "r²SCAN+rVV10": 0.75}]}]}